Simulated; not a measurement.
{"formula": "YNbAl4", "space_group": "F-43m", "property": "relaxed structure and formation energy", "method": {"name": "r²SCAN", "program": "dft", "known_error": "On alloys and other crystals with few anions or none in our tests, it missed measured formation enthalpies by 0.05 eV per atom and volumes by 1.5% on average. Its competing phases and elements may have used any of our builds. Put on one zero, their energies agreed within 0.13 meV per atom in nine of ten, but about one magnetic run in fifty ended in another state."}, "notes": ["A learned potential took the relaxation's first steps, and DFT finished it. No distortion of lower symmetry was looked for, except any that an order of spins or orbitals brings, so the crystal may be unstable against one.", "The hull is built from a list of measured and predicted phases of these elements, in the same method. Most of those were relaxed by a learned potential and then loosely by DFT, which in a few left the potential's cell as it was.", "In our tests the cohesive energies of 22 transition metals missed by 0.4 eV per atom on average, and a compound carries its elements' errors in proportion.", "The formation energy is relative to hcp Y (ferromagnetic in r²SCAN, unlike the real metal; the moments lower that metal by about 40 meV per Y atom), bcc Nb and fcc Al.", "Our list of phases has no other structure of this formula, so none was compared."], "caution": "Some of these results are doubtful; see the notes after them.", "values": {"formation_energy_eV_per_atom": -0.433, "energy_above_hull_meV_per_atom": 85, "cohesive_energy_eV_per_atom": 4.59, "band_gap_eV": 0.0, "states_at_fermi_level_per_eV_per_atom": 0.09, "unenhanced_sommerfeld_coefficient_mJ_per_K2_per_mol_of_atoms": 0.2, "density_g_per_cm3": 4.49, "volume_Å3_per_atom": 17.84, "magnetic_order": "none", "dimensions_of_bonding": 3, "is_polar": false, "nearest_neighbours_Å": {"Al–Al": 2.65, "Nb–Al": 3.12, "Y–Al": 3.13}, "neighbours": {"Y": "12 Al at 3.13 Å and 4 Nb at 3.26 Å", "Nb": "12 Al at 3.12 Å and 4 Y at 3.26 Å", "Al": "6 Al (3 at 2.65 and 3 at 2.68 Å), 3 Nb at 3.12 Å and 3 Y at 3.13 Å [icosahedron]"}, "lowest_mixture_of_other_formulas": [{"formula": "YAl2", "space_group": "Fd-3m", "share_of_atoms": 0.375, "formation_energy_eV_per_atom": -0.581, "structure_is_from": "the Materials Project"}, {"formula": "NbAl3", "space_group": "I4/mmm", "share_of_atoms": 0.333, "formation_energy_eV_per_atom": -0.481, "structure_is_from": "the Materials Project"}, {"formula": "YNb2Al4", "space_group": "I4/mmm", "share_of_atoms": 0.292, "formation_energy_eV_per_atom": -0.478, "structure_is_from": "Alexandria"}], "energy_above_that_mixture_meV_per_atom": 85}, "structure": {"cell": {"a": 7.537}, "sites": [["Y", "4a", 0, 0, 0], ["Nb", "4c", 0.25, 0.25, 0.25], ["Al", "16e", 0.6243, 0.6243, 0.6243]], "relaxed_in": "r²SCAN", "before_relaxation": {"source": "a calculated one from the Alexandria database", "space_group": "F-43m", "cell": {"a": 7.563}, "sites": [["Y", "4a", 0, 0, 0], ["Nb", "4c", 0.25, 0.25, 0.25], ["Al", "16e", 0.6244, 0.6244, 0.6244]]}}, "notes_on_the_results": {"notes": ["The states at the Fermi level are averaged over about 0.1 eV. Its bands overlap so little that this average may be what gives it most of them, so they and the Sommerfeld coefficient are only rough.", "No lower state came from starting with parallel or opposed spins.", "It has no gap, as the valence and conduction bands overlap, by at least 0.03 eV.", "Its bands, in r²SCAN, touch or overlap only slightly, and that functional can close a real gap."]}, "run_times": {"relaxation_and_ground_state": ["The learned potential PET-MAD, first guess at the structure, which DFT may not use (6 atoms): 14 s on 4 vCPUs (AMD EPYC).", "r²SCAN single point, 11 runs: from 4 s (6 atoms, 8×8×8 k-mesh) to 14 s (12 atoms, 256 k-points, spin-polarised, light settings) on 4 vCPUs, summing to 81 s.", "r²SCAN relaxation, 2 runs (6 atoms): 5 s (7×7×7 k-mesh, 2 steps) and 10 s (6×6×6 k-mesh, 5 steps) on 4 vCPUs.", "r²SCAN single point with band energies, 4 runs (6 atoms, 432 k-points): from 4 s (bands at 10 k-points) to 17 s (bands at 83 k-points) on 4 vCPUs, summing to 37 s.", "Together these used 9.8 vCPU-minutes."]}}